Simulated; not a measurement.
{"formula": "TiZn5", "space_group": "Cmmm", "property": "magnetic moments under pressure", "method": {"name": "r²SCAN, from cells of slightly less and more volume with the shape and atoms relaxed, at 0 K", "program": "dft", "known_error": "In our tests of r²SCAN on three strongly magnetic metals, the net moment's fall with pressure was within 12% of the measured one in two of them, but three times too small in YFe₂, and in 29 crystals whose d ln m/d ln V was 1 or more, another meta-GGA found no magnetic order in half, and typically differed by a factor of two in the rest."}, "caution": "The crystal's structure or ground state is in some doubt; see the notes after the results.", "structure": {"cell": {"a": 3.903, "b": 11.154, "c": 3.98}, "sites": [["Ti", "2a", 0, 0, 0], ["Zn", "2c", 0.5, 0, 0.5], ["Zn", "4i", 0, 0.325, 0], ["Zn", "4j", 0, 0.1627, 0.5]], "relaxed_in": "r²SCAN", "starting_structure": "a calculated one from the Alexandria database"}, "values": {"log_moment_slope_with_log_volume": 4.25, "hydrostatic_bulk_modulus_GPa": 104}, "ground_state": {"method": "r²SCAN", "program": "dft", "energy_above_hull_meV_per_atom": 16, "magnetic_order": "antiferromagnetic"}, "notes_on_the_results": {"notes": ["With 2% less and more volume (steps of 0.02 in ln V), and the shape and atoms relaxed, in the same magnetic order, the pressure changes by +2.17 and −1.98 GPa, which is a bulk modulus of 104 GPa. Each 1% of volume changes a by 0.32%, b by 0.35% and c by 0.34%.", "The integral of the spin density's size, which is 0.14 μB per atom, changes by −8.68% when squeezed and by +8.32% when stretched, so d ln m/d ln V is 4.25.", "The remaining notes are on the crystal's structure and ground state.", "Only some starts reach its moments, and DFT often gives such a metal moments that the real one lacks, so this one's may not be real."]}, "run_times": {"this_property": ["r²SCAN relaxation in a fixed cell, 6 runs (12 atoms, 540 k-points, spin-polarised): from 16 s (1 step) to 29 s (4 steps) on 16 vCPUs (AMD EPYC), summing to 2.3 min."]}}